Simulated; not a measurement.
{"formula": "TmZn", "space_group": "Pm-3m", "property": "relaxed structure and ground state", "method": {"name": "rev-vdW-DF2", "program": "VASP 6.6.1", "in_general": "The crystal is relaxed with density functional theory in VASP, a plane-wave PAW code, using rev-vdW-DF2, a nonlocal van der Waals functional, with spin. DFT starts from a learned potential's guess (PET-MAD or PET-OMat) where that lies near the starting structure, and from the starting structure too where the guess goes far. A few collinear magnetic orders are tried wherever a moment survives, and the relaxation keeps the starting symmetry unless such an order lowers it. All this is at 0 K, for perfectly ordered crystals, without zero-point energy, spin–orbit coupling or a Hubbard U. VASP gives the energies, forces and stresses, and our own optimiser moves the atoms and the cell, with the stress corrected for the finite cutoff.", "caveats": ["Holding 4f in the core can leave false steps in formation energy against La and Lu, which keep it in the valence. We haven't measured them in rev-vdW-DF2. A frozen 4f shell overstates the lanthanides' contraction. In our r²SCAN tests against measured cells, insulators' volumes were typically 2% too large with Pr or Nd and 1 to 2% too small with Dy to Tm, against 0.5% too large with Y, La or Lu.", "Our PAW files hold the 4f electrons of Tm in the core, as those of a trivalent ion, so its 4f moments and levels are left out unless a method treats that shell by name."]}, "notes": ["Tm is calculated as trivalent, with its 4f electrons held in the core, so their moment and levels are left out.", "Holding 4f in the core can leave false steps in formation energy against La and Lu, which keep it in the valence. We haven't measured them in rev-vdW-DF2. A frozen 4f shell overstates the lanthanides' contraction. In our r²SCAN tests against measured cells, insulators' volumes were typically 2% too large with Pr or Nd and 1 to 2% too small with Dy to Tm, against 0.5% too large with Y, La or Lu."], "structure": {"cell": {"a": 3.487}, "sites": [["Tm", "1a", 0, 0, 0], ["Zn", "1b", 0.5, 0.5, 0.5]], "relaxed_in": "rev-vdW-DF2", "starting_structure": "a measured one from the Crystallography Open Database", "before_relaxation": {"space_group": "Pm-3m", "cell": {"a": 3.514}, "sites": [["Tm", "1a", 0, 0, 0], ["Zn", "1b", 0.5, 0.5, 0.5]]}}, "values": {"volume_Å3_per_atom": 21.2, "density_g_per_cm3": 9.18, "formation_energy_eV_per_atom": -0.375, "band_gap_eV": 0.0, "magnetic_order_without_4f_moments": "none"}, "measured": ["Measured at an unlisted temperature: a = 3.514 Å (Sov. J. Contemp. Phys. 25, 24, 1990; COD 1539463). The relaxed volume is 2.3% smaller."], "notes_on_the_results": {"notes": ["Relaxed TmZn: space group Pm-3m, 2 atoms in the primitive cell, 21.20 Å³ per atom, 9.18 g/cm³", "Neighbours: Tm has 8 Zn at 3.02 Å and 6 Tm at 3.49 Å. Zn has 8 Tm at 3.02 Å [cube]. The shortest Zn–Zn distance is 3.49 Å.", "Formation energy: −0.375 eV per atom, from hcp Tm (space group P6_3/mmc) and hcp Zn (space group P6_3/mmc).", "Magnetism: no moments. No lower state came from starting with parallel or opposed spins. The first, coarse run had moments, which died in the relaxation. Tm's 4f moment is left out, since its 4f electrons are held in the core.", "Band gap (rev-vdW-DF2): none, so it is a metal. The density of states at the Fermi level, averaged over about 0.1 eV, is 1.13 per eV per atom."]}, "run_times": {"this_calculation": ["The learned potential PET-OMat, first guess at the structure, which DFT may not use (2 atoms): 7 s on 4 vCPUs (Intel Xeon).", "VASP, rev-vdW-DF2 single point, 7 runs (light settings): from 6 s (2 atoms, 5×5×5 k-mesh, spin-polarised) to 36 s (4 atoms, 512 k-points, spin-polarised) on 16 vCPUs, summing to 2.3 min.", "The learned potential PET-OMat, finite-difference Hessian to precondition DFT's relaxation, 3 runs (2 atoms): 8 to 9 s each on 4 vCPUs (Intel Xeon), summing to 25 s.", "VASP, rev-vdW-DF2 relaxation, 3 runs (2 atoms): from 35 s (2,916 k-points, 3 steps) to 44 s (1,024 k-points, spin-polarised, 4 steps) on 16 vCPUs, summing to 2.0 min.", "VASP, rev-vdW-DF2 single point with band energies (2 atoms, 11×11×11 k-mesh, bands at 118 k-points): 18 s on 16 vCPUs (AMD EPYC).", "Together these used 75 vCPU-minutes."]}}